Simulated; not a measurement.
{"formula": "SrAg2RuF8", "space_group": "P2/m", "property": "Mössbauer parameters", "of": {"nucleus": "99Ru"}, "method": {"name": "r²SCAN", "program": "dft", "known_error": "In our tests its isomer shifts missed 11 measured ones by 0.06 mm/s on average, of a range of 1.9."}, "notes": ["The parameters are for atoms at rest. Velocities are for the γ ray of 89.4 keV. The coupling is eQVzz, for the excited level's tabulated quadrupole moment Q of +231 mb (Stone, IAEA, INDC(NDS)-0833, 2021).", "The hyperfine field rests on the calculated magnetic order, leaves out its orbital and dipolar parts, which can be as large, and isn't given as a value. In our tests on two oxides, with parallel spins, it was 0.9 and 2.9 times the measured one.", "The isomer shift is against Ru metal, from the density at the nucleus by a straight line that is fitted to the measured shifts of 11 sites. Four of those are complex ions, which we calculated in salts of our own choice. We haven't compared this nucleus's calculated couplings with measured ones.", "The gradients are those of the magnetic state, whose order, uneven filling of the orbitals or slight distortion can give a site a gradient or an asymmetry that the structure's symmetry forbids.", "The gradient at Ru depends on how its open d shell is filled, which spin–orbit coupling, left out here, can change. In our tests on four salts of Fe with nearly degenerate d orbitals, the splittings were mostly 1.6 to 3 times too large.", "The remaining notes are on the crystal's structure and ground state.", "r²SCAN can choose the wrong magnetic order, or give one to a crystal that really has none."], "caution": "The crystal's structure or ground state is in some doubt; see the notes after the results.", "values": {"sites": {"Ru": {"isomer_shift_mm_per_s": -0.38, "quadrupole_coupling_mm_per_s": 1.34, "Vzz_1e21_V_per_m2": 17.2, "asymmetry": 0.32, "Vzz_axis": "towards a neighbouring F", "contact_hyperfine_field_T": null}}}, "structure": {"cell": {"a": 4.287, "b": 7.45, "c": 5.586, "beta": 95.43}, "sites": [["Ag", "2i", 0, 0.2512, 0], ["Sr", "1g", 0.5, 0, 0.5], ["Ru", "1h", 0.5, 0.5, 0.5], ["F", "2m", -0.003, 0, 0.2575], ["F", "2n", 0.1254, 0.5, 0.2922], ["F", "4o", 0.3946, 0.2997, 0.7064]], "relaxed_in": "r²SCAN", "starting_structure": "a calculated one from the Alexandria database"}, "ground_state": {"method": "r²SCAN", "program": "dft", "energy_above_hull_meV_per_atom": 45, "magnetic_order": "antiferromagnetic"}, "notes_on_the_results": {"notes": ["At Ru the calculation gives a contact hyperfine field of size 39.6 T.", "By Löwdin's projections, Ru's d orbitals hold 5.89 electrons, and dxy + dx²−y² − (dxz + dyz)/2 − dz² is +0.69, with z along the axis of Vzz. These counts move charge from anions to cations, so they compare only between sites with like neighbours, and to about 0.03 electron. A positive imbalance makes Vzz more positive, but uneven p orbitals, which aren't counted, often outweigh it.", "The remaining notes are on the crystal's structure and ground state.", "Without a U, the gap in r²SCAN of a compound with moments on an open d shell can be several times too narrow.", "The ground state leaves out spin–orbit coupling, which is strong on Ru, and can change or remove the moments, and with them the order and any gap."]}, "run_times": {"this_property": ["r²SCAN single point with electric field gradients (24 atoms, 120 k-points, spin-polarised): 30 s on 16 vCPUs (AMD EPYC).", "r²SCAN single point (24 atoms, 120 k-points, spin-polarised): 43 s on 16 vCPUs (AMD EPYC).", "Together these used 19 vCPU-minutes."]}}